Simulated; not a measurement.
{"material": "amorphous Si₅₉C₄₁ at 2.474 g/cm³", "nominal_atomic_percent": {"C": 41.0, "Si": 59.0}, "how_its_cells_were_made": "Learned potentials (NEPs) cooled 6 melts of about 100 atoms (starting temperature 3300 to 3500 K) at 29 to 480 K/ps, at the stated density. Of several coolings of each, the amorphous one of lowest energy was annealed by the learned potential PET-MAD. The amorphous ones were 5 from the NEP fitted to PBEsol. VASP, in r²SCAN+rVV10 without spin, then relaxed each glass's atoms at 0 K. Springs hindered gas molecules from forming while it was hot. The density is an input. So fast a quench leaves far more dangling bonds than a real film has, and the composition may really crystallise or unmix.", "remarks": ["Some of these results are doubtful; see the notes after them."], "cell": "Number 4 of 5. One cell's values scatter about the glass's.", "atoms_in_the_cell": {"C": 41, "Si": 59}, "structure": {"method": "A learned potential's quench, last relaxed in r²SCAN+rVV10 by our DFT code.", "cubic_cell_side_angstrom": 11.3, "positions_angstrom": {"C": [[4.93, 9.43, 10.58], [9.06, 7.18, 3.13], [1.36, 10.85, 8.67], [5.28, 3.15, 2.34], [4.28, 10.2, 7.8], [2.52, 10.09, 5.19], [3.4, 3.76, 11.11], [2.97, 1.76, 3.88], [4.53, 7.67, 5.85], [3.79, 1.22, 9.86], [5.52, 2.55, 5.59], [9.96, 7.24, 8.38], [3.51, 4.42, 5.48], [1.69, 5.53, 9.0], [0.3, 0.72, 5.28], [8.01, 1.2, 1.73], [9.68, 10.11, 8.89], [9.17, 1.64, 10.28], [6.94, 8.72, 8.04], [0.92, 2.75, 10.52], [6.35, 2.92, 10.72], [4.59, 7.02, 8.85], [0.54, 3.43, 5.26], [2.12, 4.02, 2.54], [8.56, 2.21, 4.64], [7.09, 11.27, 6.33], [7.07, 8.82, 4.79], [2.64, 1.6, 6.84], [9.06, 10.51, 4.08], [6.07, 6.52, 3.06], [4.62, 3.98, 8.24], [7.23, 5.41, 9.33], [10.1, 4.42, 9.03], [6.73, 0.31, 9.28], [5.96, 0.28, 3.63], [7.21, 9.25, 1.85], [10.75, 1.91, 7.89], [6.15, 6.11, 0.47], [6.32, 5.72, 6.39], [7.65, 2.91, 7.7], [5.78, 0.29, 0.79]], "Si": [[3.77, 4.23, 1.58], [4.05, 9.5, 6.0], [6.07, 7.26, 4.82], [3.2, 6.23, 6.0], [11.14, 1.23, 2.31], [10.95, 0.1, 8.35], [6.05, 6.69, 10.03], [6.25, 10.54, 7.83], [10.55, 8.54, 9.67], [1.03, 5.59, 2.65], [7.29, 7.26, 1.68], [2.24, 0.61, 5.17], [4.29, 8.81, 0.97], [1.5, 6.86, 4.49], [8.31, 9.92, 5.75], [3.98, 2.98, 6.71], [4.76, 6.45, 1.66], [5.57, 10.43, 2.18], [10.91, 10.84, 4.01], [7.1, 4.6, 11.1], [1.81, 4.26, 10.26], [6.31, 2.02, 1.13], [0.02, 5.67, 8.19], [9.48, 3.41, 7.51], [3.41, 5.66, 8.29], [3.01, 0.38, 8.27], [5.98, 10.41, 5.05], [7.96, 0.76, 3.51], [2.3, 3.55, 4.37], [8.47, 11.06, 9.99], [10.65, 2.69, 9.63], [8.28, 8.93, 3.38], [9.39, 5.82, 4.38], [3.94, 8.81, 9.12], [5.7, 7.29, 7.33], [1.54, 9.2, 9.3], [2.51, 2.03, 11.14], [9.02, 5.89, 9.44], [7.22, 1.89, 6.14], [5.18, 0.01, 10.43], [10.82, 4.84, 6.02], [5.39, 4.45, 5.29], [6.54, 4.49, 7.85], [9.02, 4.21, 1.31], [0.77, 2.02, 6.59], [8.88, 8.73, 7.71], [9.24, 7.39, 11.27], [10.61, 2.15, 4.44], [10.16, 6.27, 1.82], [6.23, 4.6, 3.23], [7.58, 10.82, 0.83], [9.45, 1.94, 0.83], [4.61, 3.02, 9.89], [7.46, 2.05, 9.43], [6.83, 8.77, 10.0], [8.38, 3.86, 3.61], [1.22, 9.16, 4.47], [2.01, 2.05, 2.22], [4.89, 1.9, 3.86]]}}, "density": {"method": "It's an input.", "g_per_cm3": 2.47}, "pressure": {"method": "The static pressure at that density, in r²SCAN+rVV10 by our DFT code.", "known_error": "It was within 1.5 GPa of VASP's in 19 films. It depends on the quench, and isn't a prediction of a deposited film's stress.", "gpa": -6.3}, "thermal_conductivity": {"method": "Calculated by the harmonic theory of Allen and Feldman, in r²SCAN+rVV10 without spin, by our plane-wave PAW DFT code. That relaxed the cell's atoms again at its volume, to 0.003 eV/Å, and found its force constants by perturbation theory, at 500 eV and the k-point (¼, ¼, ¼). They were interpolated to 4×4×4 wavevectors. The long-ranged forces of the Born charges are left out in this cell, where the filled and empty levels at that k-point, which may be a defect's, lie within 0.5 eV, and the levels there are smeared by 0.05 eV. A mode's diffusivity sums its couplings to the others by the heat flux, and we gave that sum's delta function a Gaussian's standard deviation of 1.5 meV, which is four spacings of the lower half of the modes. The modes have Bose–Einstein statistics, and the structure is frozen at every temperature. Anharmonicity, the long free paths of sound waves, any electrons' heat and a film's interfaces are left out.", "known_error": "It failed its check, and can read far too low. For 17 films of silicon nitride, silicon and carbon at room temperature, it gave a median 0.7 of the measured value, and 0.4 to 1.0 for eight in ten. It told them apart no better than one constant does. Hydrogenated silicon came out at a third of the measured value, and a bulk diamond-like carbon at under a tenth. Three carbon films read 0.8 to 1.5 at room temperature, and 0.4 to 0.9 at 100 K.", "cautions": ["Some of these results are doubtful; see the notes after them."], "at_300_k_w_per_m_k": 0.983, "along_x_y_and_z_at_300_k_w_per_m_k": [0.948, 1.01, 0.99], "by_temperature_w_per_m_k": {"100 K": 0.429, "150 K": 0.656, "200 K": 0.811, "250 K": 0.914, "300 K": 0.983, "400 K": 1.06, "500 K": 1.11, "600 K": 1.13}, "notes_on_the_results": {"cautions": ["In this cell, halving or doubling the Gaussian changes the value at 100 K by 13%."]}}, "notes_on_the_results": {"remarks": ["1 of the 6 melts ended with crystallites or stacked layers, and is left out.", "The cells that count have small voids, as 2% of their volume lies over 2.5 Å from any atom."]}, "run_times": ["r²SCAN+rVV10 relaxation, perturbation theory and Allen–Feldman sums in our DFT code (100 atoms): 569 s on 16 vCPUs (AMD EPYC)."]}